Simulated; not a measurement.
{"formula": "BiAuOS", "space_group": "C2/m", "property": "Seebeck coefficient against doping and temperature", "of": {"carriers": "holes"}, "method": {"name": "Boltzmann equation at a constant relaxation time, on r²SCAN's bands with spin–orbit coupling", "program": "The DFT code and BoltzTraP2 26.3.1", "known_error": "In our tests on six undoped semimetals at 300 K, it had the wrong sign in four, and missed the measured coefficients by 9 to 177 μV/K. In later tests with the DFT code on ScAs and WSi₂, whose bands overlap by over 1 eV, it had the right signs, and missed their small coefficients by up to 7 μV/K. Our only test on a doped crystal whose bands overlap by over 0.1 eV in r²SCAN was Cu₃SbSe₄, which is really a semiconductor, and there it missed measured coefficients by up to 340 μV/K. Our checks add no k-points between the lines that a note describes, so a value can occasionally be off by several times what they show, above all where many bands cross near an edge, as in a supercell."}, "notes": ["Each mass is that of one parabolic band with as many holes and the same conductivity or Seebeck coefficient. Those are of the holes alone, and count the undoped crystal's own among them.", "The values without an axis are for grains of all orientations side by side. In so low a symmetry the axes are the conductivity's principal ones, which are found anew at each doping and temperature.", "While one sign of carrier conducts, the coefficient depends on how the relaxation time changes with energy, and not on its length. The second set of values has scattering in proportion to the density of states, which in doped crystals missed measurements by more, nearly always falling short, and sometimes had the wrong sign. Among undoped semimetals it had the measured sign in CoSi, NbP, NbAs, TaAs and ScAs, but on r²SCAN's bands not in Fe₂VAl.", "Doping only moves the Fermi level in the static crystal's bands, which is crude at 10²¹ per cm³. Phonon drag and polarons are left out, and whether the crystal can be so doped or so heated isn't calculated."], "caution": "Some of these results are doubtful; see the notes after them.", "structure": {"cell": {"a": 5.72, "b": 5.675, "c": 9.246, "beta": 93.45}, "sites": [["Bi", "4i", 0.2149, 0, 0.3671], ["Au", "4e", 0.25, 0.25, 0], ["O", "4h", 0, 0.2431, 0.5], ["S", "4i", 0.2442, 0, 0.7926]], "relaxed_in": "r²SCAN", "starting_structure": "a calculated one from the Open Quantum Materials Database"}, "values": {"net_doping_per_cm3": [1e+18, 1e+19, 1e+20, 1e+21], "seebeck_coefficient_microvolt_per_K": {"300 K": [47, 50, 51, 26], "600 K": [51, 55, 73, 47], "900 K": [46, 50, 78, 65]}, "seebeck_coefficient_with_scattering_by_density_of_states_microvolt_per_K": {"300 K": [-42, -37, 7, -7], "600 K": [-50, -49, -25, -5], "900 K": [-46, -46, -40, -4]}, "seebeck_coefficient_by_axis_microvolt_per_K": {"best conducting": {"300 K": [97, 95, 70, 24], "600 K": [124, 124, 110, 45], "900 K": [130, 131, 131, 65]}, "second": {"300 K": [-37, -36, -31, 44], "600 K": [-61, -61, -52, 66], "900 K": [-76, -75, -65, 67]}, "third": {"300 K": [-18, -16, 0, 29], "600 K": [-33, -30, -1, 48], "900 K": [-39, -37, -8, 57]}}, "conductivity_over_relaxation_time_1e18_per_ohm_m_s": {"300 K": [12, 13, 19, 63], "600 K": [14, 14, 19, 61], "900 K": [17, 17, 20, 58]}, "conductivity_over_relaxation_time_by_axis_1e18_per_ohm_m_s": {"best conducting": {"300 K": [23, 25, 44, 160], "600 K": [25, 27, 43, 160], "900 K": [29, 30, 42, 150]}, "second": {"300 K": [11, 11, 8.6, 18], "600 K": [13, 13, 10, 17], "900 K": [16, 16, 13, 16]}, "third": {"300 K": [3.2, 3.2, 3.0, 11], "600 K": [3.9, 3.8, 3.6, 9.7], "900 K": [4.8, 4.7, 4.4, 8.9]}}, "undoped_seebeck_coefficient_microvolt_per_K": {"300 K": 47, "600 K": 50, "900 K": 45}, "undoped_seebeck_coefficient_with_scattering_by_density_of_states_microvolt_per_K": {"300 K": -42, "600 K": -50, "900 K": -46}, "undoped_seebeck_coefficient_by_axis_microvolt_per_K": {"best conducting": {"300 K": 97, "600 K": 124, "900 K": 130}, "second": {"300 K": -37, "600 K": -61, "900 K": -76}, "third": {"300 K": -18, "600 K": -33, "900 K": -40}}, "undoped_conductivity_over_relaxation_time_1e18_per_ohm_m_s": {"300 K": 12, "600 K": 14, "900 K": 17}, "undoped_conductivity_over_relaxation_time_by_axis_1e18_per_ohm_m_s": {"best conducting": {"300 K": 23, "600 K": 25, "900 K": 29}, "second": {"300 K": 11, "600 K": 13, "900 K": 16}, "third": {"300 K": 3.2, "600 K": 3.9, "900 K": 4.8}}, "undoped_carriers_of_each_sign_per_cm3": {"300 K": 4.7e+19, "600 K": 6.1e+19, "900 K": 8.2e+19}, "fermi_level_below_the_valence_band_top_eV": {"300 K": [0.05, 0.06, 0.11, 0.38], "600 K": [0.03, 0.04, 0.09, 0.36], "900 K": [0.0, 0.01, 0.07, 0.35]}, "conductivity_mass_in_electron_masses": {"300 K": [0.21, 0.21, 0.25, 0.45], "600 K": [0.26, 0.26, 0.28, 0.46], "900 K": [0.3, 0.31, 0.32, 0.49]}, "seebeck_mass_in_electron_masses": {"300 K": [0.72, 0.72, 0.73, 0.87], "600 K": [0.72, 0.72, 0.71, 0.81], "900 K": [0.73, 0.73, 0.73, 0.78]}, "highest_power_factor_over_relaxation_time_1e10_W_per_m_K2_s": {"300 K": 4.8, "600 K": 14, "900 K": 26}, "doping_at_that_power_factor_per_cm3": {"300 K": 1e+20, "600 K": 7e+20, "900 K": 6e+20}, "seebeck_coefficient_at_that_power_factor_microvolt_per_K": {"300 K": 51, "600 K": 54, "900 K": 77}, "overlap_of_these_bands_eV": 0.26}, "ground_state": {"method": "r²SCAN", "program": "dft", "energy_above_hull_meV_per_atom": 29, "magnetic_order": "none"}, "notes_on_the_results": {"notes": ["The undoped crystal's own electrons and holes change the coefficient by 10 μV/K or more up to 10²⁰ per cm³ at 300 K, up to 10²⁰ at 600 K and up to 10²⁰ at 900 K, and the second set's often at heavier doping and lower temperature too. Those values hang on the overlap, and on giving electrons and holes the same relaxation time. r²SCAN can close a real gap. HSE06 gives these bands a gap of 0.03 eV.", "The bands have an overlap of 0.26 eV, against a gap or overlap of under 0.05 eV without spin–orbit coupling. A narrow gap or an overlap can change much with the method, and these results with it.", "Within 0.3 eV of their top, the valence bands have maxima at the zone-boundary point k = (1, 0, 0) (one valley) and at Γ (one valley, 0.21 eV lower). Here k is in the reciprocal axes of the conventional cell. Valleys with a barrier of under 15 meV between them count as one. Where two bands cross, the interpolation can make the crossing look like a valley.", "The sums count the calculated bands' states within 1.2 eV of the band edges, with BoltzTraP2's limit on the Fermi function's argument (fd._FD_XMAX) set to 60. For the second set, our script finds the mean squared velocity at each energy in bins of 0.005 meV, on up to eight randomly shifted k-meshes.", "BoltzTraP2 interpolated the bands from 2,199 k-points that symmetry leaves distinct, and misses further points near the edges by about 1 meV. The crystal's lattice planes lie up to 9.2 Å apart, so each k-point near a band edge was put on a line of 16 across the zone, at right angles to those planes. As a check, the sums were repeated with lines of half as many, and with a Fourier series that is smoother from one line to the next, and on a coarser mesh of the interpolated bands, each time with other random shifts. That changes the given tables of Seebeck coefficients and conductivities by 1% or less, with a coefficient's size taken as at least 86 μV/K and at most 500.", "If the real crystal has a gap, even HSE06 may leave it too narrow or closed, since the structure was relaxed without one, which can move the bonds that set it.", "The undoped values hang on the overlap, and the coefficient above all on the assumption that electrons and holes have the same relaxation time. At 300, 600 and 900 K the two sets disagree even in its sign, so the bands alone don't settle it.", "The highest power factor is sought among the dopings of 10¹⁷ to 10²¹ per cm³ that give the coefficient the carriers' own sign, and leave the Fermi level within 0.5 eV of the overlap. At 300, 600 and 900 K its coefficient is under 100 μV/K in size, so the carriers' own conduction of heat would leave a poor thermoelectric.", "The remaining notes are on the crystal's structure and ground state.", "The ground state's bands, in r²SCAN, touch or overlap only slightly, and that functional can close a real gap."]}, "run_times": {"this_property": ["r²SCAN+SOC single point with band energies, 4 runs (8 atoms, 384 k-points): from 22 s (bands at 19 k-points) to 84 s (bands at 264 k-points) on 16 vCPUs, summing to 3.1 min.", "r²SCAN+SOC single point with band energies, 7 runs (8 atoms, 384 k-points, bands at 240 k-points): 72 s to 2.7 min each on 16 vCPUs (Intel Xeon), summing to 11 min.", "BoltzTraP2, band interpolation and Boltzmann transport, 2 runs (8 atoms, 4 bands, 2,199 irreducible k-points): 3.2 to 3.3 min each on 16 vCPUs (AMD EPYC).", "BoltzTraP2, band interpolation and Boltzmann transport, 2 runs (8 atoms, 4 bands): 97 s (1,161 irreducible k-points) and 2.1 min (2,199 irreducible k-points) on 4 vCPUs (Intel Xeon).", "BoltzTraP2, band interpolation and search for valleys (8 atoms, 4 bands, 525 irreducible k-points): 21 s on 4 vCPUs (AMD EPYC).", "Together these used 5.8 vCPU-hours."]}}